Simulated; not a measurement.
{"formula": "ScInO3", "space_group": "R-3", "property": "point defect", "of": {"defect": "Sc on In's site"}, "method": {"name": "HSE06 supercell at one k-point, with the atoms held where r²SCAN left them after a search in PBEsol, and corrected for its size", "program": "VASP 6.6.1, with our DFT code for the band gap and the permittivities, and pydefect 0.10.1 for the correction", "known_error": "This sort of defect wasn't checked systematically, but donors' levels deeper than 0.1 eV were 0.3 eV from measured ones on average, and anion vacancies' 0.5 eV."}, "notes": ["Charges from +2 to −2 were calculated, in a supercell of 60 atoms whose images lie 9.6 Å apart. There, at one mean-value k-point, away from Γ, VASP relaxed 16 defect structures with PBEsol, and then, with r²SCAN, the best at each charge that the defect held. A relaxation stops, often at its first step in the second functional, once it is predicted to gain under 4 meV more in the first or 8 meV in the second, and that gain is counted. One that runs out of steps may have up to 50 meV left. The size correction (after Kumagai and Oba) uses a static permittivity of 14.4 to 16.0 by axis.", "An electron that might trap itself beside it wasn't sought.", "The remaining notes are on the crystal's structure and ground state.", "The gap in r²SCAN is typically 20 to 30% too narrow, by our tests."], "caution": "Some of these results are doubtful; see the notes after them.", "values": {"stable_charges": null, "transition_levels": null}, "structure": {"cell": {"a": 5.418, "c": 14.408}, "sites": [["Sc", "6c", 0, 0, 0.1455], ["In", "6c", 0, 0, 0.3579], ["O", "18f", 0.0082, 0.3029, 0.7519]], "relaxed_in": "r²SCAN", "starting_structure": "a calculated one from the Open Quantum Materials Database"}, "ground_state": {"method": "r²SCAN", "program": "our DFT code", "energy_above_hull_meV_per_atom": 37, "magnetic_order": "none"}, "notes_on_the_results": {"notes": ["VASP then ran HSE06 on two of the defect's structures and on the perfect cell, with the atoms held. Those are the states that were stable in r²SCAN or might become so, with any other spin that lay lowest in PBEsol but that neither of the two could hold, and the hybrid hasn't tested any other charge. The valence-band top is the perfect cell's highest level, moved by r²SCAN's step from its k-point to the true top, and the gap of 4.9 eV is HSE06's by our DFT code.", "Its levels in HSE06 aren't settled, since the study in r²SCAN, with self-interaction taken out, traps a hole on it, and the hybrid binds it less than that study does, and by under 0.6 eV if at all, on a structure from that study.", "Counting from the valence-band top, the study from r²SCAN's energies, in the same gap, has (+1/0) at 0.49 eV. That study's energy at a charge of +1 isn't plain r²SCAN's, whose self-interaction tends to spread a carrier. The trapped hole's energy is taken from its orbital, as calculated in the same structure without that carrier. Not all of that study's levels are settled.", "These further numbers aren't settled. By HSE06's own states, at +1 and 0, (+1/0) lies 0.24 eV above the valence-band top."]}, "run_times": {"this_property": ["Our DFT code, r²SCAN single point (10 atoms, 98 k-points): 6 s on 4 vCPUs (Intel Xeon 6975P-C).", "Our DFT code, HSE06 single point with band energies (10 atoms, 50 k-points, bands at 2 k-points): 25 s on 16 vCPUs (AMD EPYC).", "Our DFT code, r²SCAN single point with band energies (10 atoms, 196 k-points, bands at 4 k-points): 4 s on 4 vCPUs (AMD EPYC 9R45).", "Our DFT code, r²SCAN DFPT Γ-point phonons, permittivity and Born charges with their ground state (10 atoms, 98 k-points, further k-points of its own for the field's response): 34 s on 4 vCPUs (Intel Xeon Platinum 8488C).", "pydefect, finite-size charge corrections, 19 runs: 2 to 3 s each on 4 vCPUs (AMD EPYC), summing to 40 s.", "Its runs, timed or not, include those on the perfect crystal, and the semilocal search for the defect's structures."]}}